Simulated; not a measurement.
{"formula": "Sc2CuGe2", "space_group": "C2/m", "property": "electric field gradients and quadrupole couplings", "method": {"name": "r²SCAN", "program": "dft", "known_error": "In our tests on 74 crystals, none a known magnet or with a U, 83 quadrupole couplings lay typically 10% from the measured ones, but small ones can be far off, and in four salts with nearly degenerate d orbitals Fe's Mössbauer splittings were mostly 1.6 to 3 times too large."}, "notes": ["The gradients are for atoms at rest. Vzz is the tensor's principal value of largest size. A coupling is the size of eQVzz/h, for the isotope's tabulated quadrupole moment Q (Stone, IAEA, INDC(NDS)-0833, 2021). A site's number counts its element's sites in the structure's order.", "The gradients are those of the magnetic state, whose order, uneven filling of the orbitals or slight distortion can give a site a gradient or an asymmetry that the structure's symmetry forbids. Where it makes a site's atoms differ, the largest is given. An NQR line leaves out the hyperfine field of that order, which would split it."], "caution": "The crystal's structure or ground state is in some doubt; see the notes after the results.", "structure": {"cell": {"a": 10.052, "b": 4.05, "c": 9.656, "beta": 117.77}, "sites": [["Sc", "4i", 0.0029, 0, 0.3258], ["Sc", "4i", 0.1841, 0, 0.1009], ["Cu", "4i", 0.2828, 0, 0.647], ["Ge", "4i", 0.3564, 0, 0.4273], ["Ge", "4i", 0.4714, 0, 0.1165]], "relaxed_in": "r²SCAN", "starting_structure": "a calculated one from the Alexandria database"}, "values": {"sites": {"Sc1": {"Vzz_1e21_V_per_m2": 1.12, "asymmetry": 0.16, "isotope": "45Sc", "quadrupole_coupling_size_MHz": 5.96, "highest_NQR_line_MHz": 1.27}, "Sc2": {"Vzz_1e21_V_per_m2": 1.43, "asymmetry": 0.76, "isotope": "45Sc", "quadrupole_coupling_size_MHz": 7.62, "highest_NQR_line_MHz": 1.53}, "Cu": {"Vzz_1e21_V_per_m2": 1.24, "asymmetry": 0.53, "Vzz_axis": "at 85° to its shortest bond (to Ge)", "isotope": "63Cu", "quadrupole_coupling_size_MHz": 6.58, "highest_NQR_line_MHz": 3.44}, "Ge1": {"Vzz_1e21_V_per_m2": 9.25, "asymmetry": 0.12, "isotope": "73Ge", "quadrupole_coupling_size_MHz": 43.8, "highest_NQR_line_MHz": 7.3}, "Ge2": {"Vzz_1e21_V_per_m2": 9.09, "asymmetry": 0.63, "isotope": "73Ge", "quadrupole_coupling_size_MHz": 43.1, "highest_NQR_line_MHz": 6.94}}}, "ground_state": {"method": "r²SCAN", "program": "dft", "energy_above_hull_meV_per_atom": 49, "magnetic_order": "ferromagnetic", "kind_of_order_is_decided_in_this_method": false}, "notes_on_the_results": {"notes": ["By Löwdin's projections, Cu's d orbitals hold 9.69 electrons, and dxy + dx²−y² − (dxz + dyz)/2 − dz² is −0.03, with z along the axis of Vzz. These counts move charge from anions to cations, so they compare only between sites with like neighbours, and to about 0.03 electron. A positive imbalance makes Vzz more positive, but uneven p orbitals, which aren't counted, often outweigh it.", "At Sc1, Sc2, Ge1 and Ge2, a coarser mesh of k-points may change the gradient by up to a quarter, or by 0.04 × 10²¹ V/m² where it is small.", "The remaining notes are on the crystal's structure and ground state.", "The magnetic order is undecided, since a rougher run with opposed spins, which are slight within the atomic spheres, ended near or below parallel spins and wasn't followed up. DFT often gives a metal weak moments that the real one lacks, so this one's may not be real."]}, "run_times": {"this_property": ["r²SCAN single point with electric field gradients, 2 runs (10 atoms, spin-polarised): 92 s (1,080 k-points) and 2.7 min (2,240 k-points) on 16 vCPUs (AMD EPYC).", "r²SCAN single point (10 atoms, 540 k-points, spin-polarised): 62 s on 16 vCPUs (AMD EPYC).", "Together these used 85 vCPU-minutes."]}}